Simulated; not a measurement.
{"what": "The passage of one Re atom through graphene with a divacancy rebuilt as three pentagons and three heptagons.", "series": ["Metals through graphene with a divacancy rebuilt as three pentagons and three heptagons (the metal changes)", "Re through openings in graphene (the opening changes)"], "method": "Plane-wave PAW DFT in our DFT code, with a smooth cutoff about 420 eV, Gaussian smearing of 0.05 eV, a dipole correction and a search for lower electronic states at each minimum and top. Structures, and every value that names no other method, are from r²SCAN+rVV10 on a shifted 2×2 k-mesh, at its own lattice constant. The values of HSE06+rVV10, rev-vdW-DF2, RPBE are single points at those structures, and not their own minima or saddles. HSE06's rVV10 has our DFT code's own fitted damping. RPBE has no dispersion. Each value under energies includes the change that r²SCAN+rVV10 gave on a shifted 4×4 k-mesh. The periodic cell is neutral, with one guest, and the sheet free-standing, with no substrate, metal film or field. Energies are static, with no zero-point or thermal terms, and with collinear spin and no spin–orbit coupling.", "search": "The learned potential PET-MAD-S 1.6 proposed the structures: it dropped the atom on up to ten spots of each face (or of one, where they're alike) and put it at 16 random places in the sheet, all within 2.3 Å of the defect's middle, and relaxed 5 ways through, of which 1 had its minima relaxed in DFT. The minima and tops given here were then relaxed in r²SCAN+rVV10, with every atom free and the cell fixed, the tops by a climbing elastic band. The atom was also dropped into the widest channel in r²SCAN+rVV10 itself. The path is the lowest over all those hops, which may be joined through copies by symmetry. Hops that looked far lower than the highest weren't climbed. No path was tried on which the atom stays behind in place of one of the sheet's, so a lower route may exist.", "lab_check": "The barriers are unchecked, as we found no measured one for a metal's passage through a known opening. Against related measurements, mostly on supported sheets or bulk crystals, r²SCAN+rVV10 missed two of our marks. Taking a top under the free atom's energy plus 0.3 eV as passable, it gave 4 of 5 reported outcomes (3 of them inferred with DFT's help), but not the only one that was blocked, Au at bilayer silica. For K on graphene it gave a binding 46% (0.46 eV) stronger, and a height just over 7% lower, than those on graphite, against marks of 25% and 7%. It met our marks on 6 bond lengths in graphene's holes (1.2% off on average; 4 are EXAFS fits of N-doped carbon powders) and on adatoms' sites and magnetism (5 of 6 right, but not Co's site).", "known_errors": "The search can miss a lower path or minimum. A second one, with other random starts and twice the effort, moved 5 of 58 random cases' barriers by over 0.1 eV: one down by 0.4 eV (53%), and four up by 8 to 14%. Another learned potential led DFT to a barrier over 0.1 eV lower in 2 of 27 (by 4 to 5%), and to such a deeper minimum in 1 of 28 (by 7% of its binding). Cells about twice as large moved 10 barriers by 0.05 eV on average (1.5% of their mean, but 45% of the smallest), and their binding energies by up to 7%, though the cases that depend most on the k-mesh weren't among them. In 4 cases VASP, on the same structures, differed by up to 0.02 eV in the barrier (at most 8%) and up to 0.13 eV in the binding energy (29% of that one).", "definitions": "A minimum counts if the guest has pulled none of the sheet's atoms from its place and lies within 3.1 Å of the defect's axis, or else only where no other was found. A landing is the lowest such one that an atom dropped from that side relaxed into, which can lie within the sheet, or at which the proposed paths stopped at over 0.5 Å from the middle on that side, if the way from there has the same top. A barrier is the path's top over that landing, so it leaves out the energy to get away again afterwards. The binding energy is the free atom's and the empty sheet's, less that of the deepest minimum that counts, which needn't lie on the path. A height is over the sheet's middle plane, as that lies about the atom. The solid metal is hcp Re.", "empty_sheet": {"cell": "C70", "unstrained_lattice_constant_A": 2.455, "faces_are_alike": true, "widest_straight_channel_radius_to_the_nuclei_A": 1.59, "buckling_A": 0.01, "cell_moment_muB": {"r²SCAN+rVV10": 0.0, "HSE06+rVV10": 0.0, "rev-vdW-DF2": 0.0, "RPBE": 0.0}, "about_the_moments": "On the finer k-mesh r²SCAN+rVV10 gives the cell 0.72 μB, so these moments, and the splitting of any levels, come partly from the coarser one.", "work_function_of_the_upper_face_eV": 4.74, "about": "This is the lowest form that was found from starts near the plain cut. One whose atoms have hopped to other sites could be lower."}, "free_atom_moment_muB": {"r²SCAN+rVV10": 5.0, "HSE06+rVV10": 5.0, "rev-vdW-DF2": 5.0, "RPBE": 5.0}, "energies": {"barrier_from_above_eV": {"r²SCAN+rVV10": 1.88, "HSE06+rVV10": 1.76, "rev-vdW-DF2": 1.89, "RPBE": 1.94}, "binding_energy_eV": {"r²SCAN+rVV10": 2.06, "HSE06+rVV10": 1.66, "rev-vdW-DF2": 2.15, "RPBE": 1.19}, "top_over_the_free_atom_eV": {"r²SCAN+rVV10": -0.18, "HSE06+rVV10": 0.11, "rev-vdW-DF2": -0.26, "RPBE": 0.75}, "deepest_minimum_over_the_solid_metal_eV": {"r²SCAN+rVV10": 5.9}, "top_over_the_solid_metal_eV": {"r²SCAN+rVV10": 7.78}, "deepest_minimum_over_an_adatom_on_the_perfect_sheet_eV": {"r²SCAN+rVV10": -1.89, "HSE06+rVV10": -1.65, "rev-vdW-DF2": -2.1, "RPBE": -1.74}, "top_over_an_adatom_on_the_perfect_sheet_eV": {"r²SCAN+rVV10": -0.02, "HSE06+rVV10": 0.11, "rev-vdW-DF2": -0.21, "RPBE": 0.2}}, "agreement": {"barrier_from_above": "The 4 functionals span 0.18 eV (10% of r²SCAN+rVV10's value), and agree on the sign.", "binding_energy": "The 4 functionals span 0.96 eV (47% of r²SCAN+rVV10's value), and agree on the sign.", "top_over_the_free_atom": "The 4 functionals span 1.01 eV (561% of r²SCAN+rVV10's value), and differ in sign."}, "rates": {"about": "log₁₀ of the passages a second of an atom at the upper landing, by Arrhenius's law with an assumed, and not calculated, attempt frequency of 10¹³ per second. It leaves out getting away on the far side, and the atom's leaving by easier ways.", "at_100_C": {"r²SCAN+rVV10": -12.4, "HSE06+rVV10": -10.8, "rev-vdW-DF2": -12.5, "RPBE": -13.2, "spread_in_decades": 2.4}, "at_400_C": {"r²SCAN+rVV10": -1.1, "HSE06+rVV10": -0.2, "rev-vdW-DF2": -1.2, "RPBE": -1.5, "spread_in_decades": 1.3}}, "landing_from_above": {"height_A": 1.07, "nearest_neighbours_A": {"C": [1.94, 1.94, 2.06, 2.06, 2.21]}, "guest_hirshfeld_moment_muB": 1.13, "guest_bader_charge_e": 1.19, "sheet_bonds_opened": ["C–C from 1.52 to 2.48 Å", "C–C from 1.52 to 2.48 Å"], "largest_move_of_a_sheet_atom_A": 0.84, "cell_moment_muB": {"r²SCAN+rVV10": 1.0, "HSE06+rVV10": 1.0, "rev-vdW-DF2": 1.0, "RPBE": 1.0}, "work_function_of_the_upper_face_eV": 4.29}, "top_of_the_path": {"height_A": 0.16, "nearest_neighbours_A": {"C": [1.91, 1.91, 2.0, 2.0, 2.22, 2.22, 2.44]}, "guest_hirshfeld_moment_muB": 1.23, "guest_bader_charge_e": 1.47, "sheet_bonds_opened": ["C–C from 1.52 to 2.63 Å", "C–C from 1.52 to 2.63 Å"], "largest_move_of_a_sheet_atom_A": 1.12, "cell_moment_muB": {"r²SCAN+rVV10": 1.0, "HSE06+rVV10": 1.0, "rev-vdW-DF2": 0.99, "RPBE": 1.0}, "work_function_of_the_upper_face_eV": 4.49, "energy_of_bending_the_sheet_alone_eV": 8.95}, "path": {"about": "From above to below, in r²SCAN+rVV10, without the finer mesh. Energies count from the landing from above, and the images' include the smearing's entropy.", "steps": [{"minimum_eV": 0.0, "height_A": 1.07, "nearest_neighbours_A": {"C": [1.94, 1.94, 2.06, 2.06, 2.21]}}, {"hop": "climbed", "top_eV": 1.88, "images_height_A": [1.07, 0.16, -0.69, -0.88, -1.02, -1.08], "images_eV": [0.0, 1.88, 0.54, 0.45, 0.22, 0.0], "images_cell_moment_muB": [1.0, 1.0, 1.0, 1.0, 1.0, 1.0]}, {"minimum_eV": 0.0, "height_A": -1.08, "nearest_neighbours_A": {"C": [1.94, 1.94, 2.06, 2.06, 2.21]}}], "crosses_this_far_from_the_axis_A": 1.8}, "structures": {"about": "Cartesian positions in Å, from r²SCAN+rVV10, of the guest and of 24 of the sheet's atoms about its way.", "cell": [[14.728, 0.0, 0.0], [-7.364, 12.755, 0.0], [0.0, 0.0, 14.0]], "empty": ["C -1.27 3.60 0.00", "C -0.17 2.70 0.00", "C 2.36 -2.65 0.00", "C 2.42 -1.20 0.00", "C 2.42 1.20 0.00", "C 1.12 3.37 0.00", "C 2.36 2.65 0.00", "C -3.70 -3.59 0.00", "C -4.77 -1.42 0.00", "C -4.78 1.42 0.00", "C -3.47 0.72 0.00", "C -2.48 -2.90 0.00", "C -1.27 -3.59 0.00", "C -3.48 -0.72 0.00", "C -2.25 -1.50 0.00", "C -2.25 1.50 0.00", "C -3.70 3.60 0.00", "C -2.48 2.90 0.00", "C -0.17 -2.70 0.00", "C 1.12 -3.37 0.00", "C 0.00 0.00 0.00", "C 1.49 0.00 0.00", "C -0.74 1.29 0.00", "C -0.74 -1.29 0.00"], "landing_from_above": ["Re -1.33 0.00 1.48", "C -1.29 3.45 0.36", "C -0.06 2.67 0.30", "C 2.43 -2.67 -0.16", "C 2.58 -1.23 -0.32", "C 2.58 1.23 -0.32", "C 1.19 3.38 0.06", "C 2.43 2.67 -0.15", "C -3.74 -3.54 0.25", "C -5.00 -1.44 0.08", "C -5.00 1.44 0.08", "C -3.85 0.72 0.41", "C -2.54 -2.78 0.47", "C -1.28 -3.46 0.36", "C -3.85 -0.72 0.41", "C -2.66 -1.37 0.72", "C -2.66 1.37 0.72", "C -3.74 3.54 0.25", "C -2.54 2.78 0.47", "C -0.07 -2.67 0.30", "C 1.19 -3.38 0.06", "C 0.51 0.00 0.28", "C 1.79 0.00 -0.17", "C -0.18 1.26 0.56", "C -0.19 -1.26 0.55"], "top_of_the_path": ["Re -1.79 0.00 0.64", "C -1.28 3.48 0.31", "C -0.08 2.64 0.15", "C 2.43 -2.66 -0.35", "C 2.61 -1.23 -0.58", "C 2.61 1.23 -0.57", "C 1.17 3.35 -0.10", "C 2.43 2.65 -0.35", "C -3.78 -3.65 0.41", "C -5.01 -1.46 0.47", "C -5.01 1.46 0.46", "C -3.85 0.79 0.88", "C -2.57 -2.94 0.63", "C -1.28 -3.48 0.30", "C -3.85 -0.79 0.89", "C -2.70 -1.63 1.01", "C -2.70 1.63 1.01", "C -3.78 3.65 0.41", "C -2.57 2.94 0.63", "C -0.08 -2.64 0.15", "C 1.17 -3.35 -0.11", "C 0.57 0.00 -0.01", "C 1.82 0.00 -0.49", "C -0.22 1.19 0.26", "C -0.22 -1.19 0.25"]}, "run_times": ["relaxation with r²SCAN+rVV10 in our DFT code (2 atoms): 4 s on 8 vCPUs (AMD EPYC).", "starting structures, relaxed by the learned potential PET-MAD-S 1.6 (70 atoms): 69 s on 4 vCPUs (AMD EPYC).", "r²SCAN+rVV10 relaxations in our DFT code, with searches for lower electronic states, 11 runs (70 to 71 atoms): 52 to 910 s each on 16 vCPUs (AMD EPYC, Intel Xeon).", "a search for resting places and paths, by the learned potential PET-MAD-S 1.6 (71 atoms): 1,088 s on 8 vCPUs (AMD EPYC).", "r²SCAN+rVV10 climbing elastic band in our DFT code, with a search for lower electronic states at its top, 3 runs (71 atoms): 1,036 to 2,231 s each on 16 vCPUs (AMD EPYC, Intel Xeon).", "single points in our DFT code, with searches for lower electronic states, by r²SCAN+rVV10, rev-vdW-DF2, RPBE, 5 runs (1 to 71 atoms): 47 to 678 s each on 16 vCPUs (AMD EPYC, Intel Xeon).", "HSE06+rVV10 single point in our DFT code, started from r²SCAN+rVV10's, with searches for lower electronic states, 3 runs (71 atoms): 22 to 41 s each on one H100.", "single points in our DFT code, with searches for lower electronic states, by r²SCAN+rVV10 (70 atoms): 308 s on 16 vCPUs (Intel Xeon).", "HSE06+rVV10 single point in our DFT code, started from r²SCAN+rVV10's, with searches for lower electronic states, 2 runs (1 to 70 atoms): 14 to 26 s each on one H200.", "r²SCAN+rVV10 relaxation of the solid metal in our DFT code (2 atoms): 32 s on 8 vCPUs (AMD EPYC)."]}